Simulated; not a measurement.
{"formula": "Co(BrO4)2·6H2O", "space_group": "P-3m1", "property": "band gap and magnetic moments under pressure", "method": {"name": "r²SCAN+rVV10, from cells of slightly less and more volume with the shape and atoms relaxed, at 0 K", "program": "dft", "known_error": "In our tests of r²SCAN on nine mostly stiff crystals without moments, the gap's dE/d ln V was on average 1.0 eV from the measured one and its dE/dP 7 meV per GPa, though a soft crystal's error per GPa can be many times that, and those tests say nothing of a magnet's slopes."}, "notes": ["Its molecules, chains or layers are only weakly bound to one another, so the modulus, and any slope per GPa, is rough.", "The remaining notes are on the crystal's structure and ground state.", "Without a U, the gap in r²SCAN+rVV10 of a compound with moments on an open d shell can be several times too narrow.", "r²SCAN+rVV10 can choose the wrong magnetic order, or give one to a crystal that really has none."], "caution": "The crystal's structure or ground state is in some doubt; see the notes after the results.", "values": {"gap_slope_with_pressure_meV_per_GPa": -86.0, "gap_slope_with_log_volume_eV": 1.46, "least_direct_gap_slope_with_log_volume_eV": 1.47, "log_moment_slope_with_log_volume": -0.01, "hydrostatic_bulk_modulus_GPa": 16.9}, "structure": {"cell": {"a": 7.809, "c": 5.302}, "sites": [["Co", "1a", 0, 0, 0], ["H", "12j", 0.0687, 0.3375, 0.2251], ["Br", "2d", "1/3", "2/3", 0.6688], ["O", "2d", "1/3", "2/3", 0.3637], ["O", "6i", 0.1263, 0.8737, 0.2204], ["O", "6i", 0.4462, 0.5538, 0.7749]], "relaxed_in": "r²SCAN+rVV10", "starting_structure": "a measured one from the Crystallography Open Database"}, "ground_state": {"method": "r²SCAN+rVV10", "program": "dft", "energy_above_hull_meV_per_atom": 160, "band_gap_eV": 1.26, "magnetic_order": "ferromagnetic", "kind_of_order_is_decided_in_this_method": false}, "notes_on_the_results": {"notes": ["With 2% less and more volume (steps of 0.02 in ln V), and the shape and atoms relaxed, in the same magnetic order, the pressure changes by +0.37 and −0.31 GPa, which is a bulk modulus of 16.9 GPa. Each 1% of volume changes a by 0.05% and c by 0.90%.", "The r²SCAN+rVV10 gap changes by −27 meV when squeezed and by +31 meV when stretched, so dE/d ln V is 1.46 eV and dE/dP is −86.0 meV per GPa.", "The gap stays direct, so the least direct gap has nearly the same slope.", "The integral of the spin density's size, which is 0.11 μB per atom, changes by +0.02% when squeezed and by −0.02% when stretched, so d ln m/d ln V is −0.01. The net moment doesn't change.", "The remaining notes are on the crystal's structure and ground state.", "Its volume ends 8% smaller and its cell's c ends 6% shorter than in the measured structure from which it began. The calculation leaves out thermal and zero-point expansion.", "The magnetic order is undecided, since the lowest states are too close to rank with confidence."]}, "run_times": {"this_property": ["r²SCAN+rVV10 relaxation in a fixed cell, 5 runs (29 atoms, 175 k-points, spin-polarised): from 19 s (1 step) to 41 s (5 steps) on 16 vCPUs (Intel Xeon), summing to 2.8 min.", "r²SCAN+rVV10 single point with band energies, 3 runs (29 atoms, 175 k-points, bands at 15 k-points, spin-polarised): 13 to 18 s each on 16 vCPUs (Intel Xeon), summing to 44 s.", "Together these used 57 vCPU-minutes."]}}